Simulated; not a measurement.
{"material": "amorphous Ti₀.₉Dy₀.₁O₁.₉₅ on Ga₂AsP", "family": "amorphous insulators on silicon, germanium and other cubic channels", "design": {"channel": "Ga2AsP", "host": "Ti", "guest": "Dy", "share": 0.1, "nitrogen": 0}, "what": "one periodic stack of amorphous Ti₀.₉Dy₀.₁O₁.₉₅ and Ga₂AsP(001), with two interfaces", "formula": "Dy4Ga48Ti38As20O94P20", "method": "A stack is periodic, with two abrupt interfaces on Ga₂AsP(001), and has no native oxide, interlayer, hydrogen or fixed charge. Both of the channel's faces end in Ga. The insulator has just enough extra anions to take the electrons of the faces' cut bonds. The channel is an unstrained, ordered cell of eight atoms, and not a random alloy. The insulator was melted and quenched between the faces by the learned potential PET-MAD, with every mass set to 25 u, under restraints that keep the channel whole, its back bonds free of anions, the anions apart and the film unpolarised. Then r²SCAN relaxed it for up to about eight steps at one k-point, with the channel's inner planes held, and lined up the two sides by the potentials at their atoms. The insulator's edges are medians over 6 cells of the glass alone, which PET-MAD quenched and r²SCAN relaxed. They are from PBE0 with 1/ε∞ of exact exchange, in one snapshot of PET-MAD's zero-point and 300 K vibrations. The channel's edges are HSE06's at r²SCAN's lattice, with the valence edge raised as spin–orbit coupling raises r²SCAN's. The code is our DFT code, but for the channel's lattice and spin–orbit shift and the glass's ε∞, which are VASP's.", "check_against_measurements": {"summary": "This method failed its check, against internal photoemission from one group on 12 channels and photoemission from seven groups on silicon. Between channels, a change in the insulator's conduction edge over the channel's valence edge was 0.68 eV off (root mean square), where 0.5 was allowed and predicting no change gives 0.70. A change of insulator was 0.69 eV off for electrons, against 0.64, and 0.87 for holes, against 0.92. Without silica, both were about twice as far off as predicting no change. Against internal photoemission, the conduction edges of insulators other than silica lay 0.5 eV too low on silicon, on average, and 0.5 eV too high on germanium. Barriers for holes were 0.7 eV too high on average, and Al₂O₃'s and HfO₂'s on silicon 0.9 to 2.3 eV too high. Nine of the alloy channels weren't compared, SiGe among them. The channel's gap, which the barrier for electrons subtracts, is unchecked, as are the density, the permittivity and the bonds.", "properties": {}}, "known_limit": "Where our DFT code holds a lanthanide's 4f shell in the core, it uses pslibrary's PAW files with an added f projector. That projector was set by agreement with VASP, so a repeat in VASP isn't wholly independent.", "caveats": ["The potential feels no long-range field, and it sets where the ions near the interface end up, and so the interface's dipole. Melting eight pairs again in r²SCAN moved their mean barriers by up to 0.7 eV, and the standard errors leave that out.", "A stack has a gap if r²SCAN gives it over 0.3 eV at its one k-point. The others are averaged in, and the mean is unsound if they are the majority.", "The learned potential treated Dy as Y. DFT has Dy with its 4f shell in the core, so the edges leave out any 4f levels.", "By our own rule, a cell is partly crystallised if its cations' strongest Bragg peak is over half a perfect crystal's. Glassy ones have 0.15 to 0.4 of it, and some lie between.", "The hybrid's gaps of these glasses can miss those of real films by about 2 eV either way. Silica's is 9.9 eV against a measured 8.9 (Afanas'ev and Stesmans, 2000)."], "this_stack": {"electron_barrier_ev": 0.229, "hole_barrier_ev": 2.507, "r2scan_gap_at_one_k_point_ev": 1.478}, "mean_of_all_stacks": {"electron_barrier_ev": 0.248, "hole_barrier_ev": 2.492, "percent_with_a_gap": 100.0}, "partly_crystallised": false, "strongest_bragg_peak_of_the_cations": 0.207, "mean_atom_of_the_channel_faces": {"bonds_to_insulator_anions": 2.0, "bonds_to_insulator_cations": 0.125, "bonds_along_the_face": 0.0, "share_with_under_four_bonds": 0.0}, "largest_force_left_ev_angstrom": 0.257, "quench_ps": 14.1, "structure_from_learned_potential": {"lattice_angstrom": [[11.115, 0.0, 0.0], [0.0, 11.115, 0.0], [0.0, 0.0, 31.288]], "sites_fractional": [["Ga", 0.969, 0.9829, 0.4406], ["Ga", 0.2408, 0.2511, 0.4432], ["Ga", 0.9668, 0.4799, 0.4676], ["Ga", 0.2399, 0.771, 0.4405], ["Ga", 0.5715, 0.0357, 0.4496], ["Ga", 0.7512, 0.274, 0.447], ["Ga", 0.5124, 0.5459, 0.445], ["Ga", 0.7474, 0.7525, 0.4301], ["P", 0.1161, 0.3824, 0.4041], ["As", 0.3854, 0.1193, 0.4074], ["P", 0.1174, 0.8855, 0.3972], ["As", 0.3611, 0.6306, 0.398], ["P", 0.619, 0.3927, 0.4039], ["As", 0.8715, 0.1375, 0.4002], ["P", 0.6289, 0.8906, 0.3946], ["As", 0.885, 0.6081, 0.4016], ["Ga", 0.0102, 0.2541, 0.3568], ["Ga", 0.2543, 0.0075, 0.3566], ["Ga", 0.0018, 0.7446, 0.3557], ["Ga", 0.2379, 0.4941, 0.356], ["Ga", 0.501, 0.2529, 0.3595], ["Ga", 0.753, 0.0092, 0.3529], ["Ga", 0.503, 0.7545, 0.3549], ["Ga", 0.7462, 0.5005, 0.356], ["P", 0.125, 0.125, 0.3109], ["As", 0.375, 0.375, 0.3109], ["P", 0.125, 0.625, 0.3109], ["As", 0.375, 0.875, 0.3109], ["P", 0.625, 0.125, 0.3109], ["As", 0.875, 0.375, 0.3109], ["P", 0.625, 0.625, 0.3109], ["As", 0.875, 0.875, 0.3109], ["Ga", 0.0044, 0.0, 0.2664], ["Ga", 0.2456, 0.25, 0.2664], ["Ga", 0.0044, 0.5, 0.2664], ["Ga", 0.2456, 0.75, 0.2664], ["Ga", 0.5044, 0.0, 0.2664], ["Ga", 0.7456, 0.25, 0.2664], ["Ga", 0.5044, 0.5, 0.2664], ["Ga", 0.7456, 0.75, 0.2664], ["P", 0.125, 0.375, 0.222], ["As", 0.375, 0.125, 0.222], ["P", 0.125, 0.875, 0.222], ["As", 0.375, 0.625, 0.222], ["P", 0.625, 0.375, 0.222], ["As", 0.875, 0.125, 0.222], ["P", 0.625, 0.875, 0.222], ["As", 0.875, 0.625, 0.222], ["Ga", 0.0044, 0.25, 0.1776], ["Ga", 0.2456, 0.0, 0.1776], ["Ga", 0.0044, 0.75, 0.1776], ["Ga", 0.2456, 0.5, 0.1776], ["Ga", 0.5044, 0.25, 0.1776], ["Ga", 0.7456, 0.0, 0.1776], ["Ga", 0.5044, 0.75, 0.1776], ["Ga", 0.7456, 0.5, 0.1776], ["P", 0.125, 0.125, 0.1332], ["As", 0.375, 0.375, 0.1332], ["P", 0.125, 0.625, 0.1332], ["As", 0.375, 0.875, 0.1332], ["P", 0.625, 0.125, 0.1332], ["As", 0.875, 0.375, 0.1332], ["P", 0.625, 0.625, 0.1332], ["As", 0.875, 0.875, 0.1332], ["Ga", 0.0055, 0.0025, 0.0876], ["Ga", 0.2498, 0.2435, 0.0892], ["Ga", 0.0082, 0.4949, 0.0879], ["Ga", 0.2424, 0.7483, 0.0871], ["Ga", 0.504, 0.0024, 0.0893], ["Ga", 0.741, 0.2553, 0.0881], ["Ga", 0.499, 0.5033, 0.0868], ["Ga", 0.7468, 0.7476, 0.0913], ["P", 0.1298, 0.3616, 0.0458], ["As", 0.3788, 0.1245, 0.0406], ["P", 0.1256, 0.8742, 0.041], ["As", 0.3593, 0.6161, 0.0404], ["P", 0.6232, 0.3853, 0.0395], ["As", 0.8673, 0.1269, 0.0469], ["P", 0.6228, 0.8704, 0.0499], ["As", 0.8731, 0.6246, 0.0464], ["Ga", 0.9949, 0.2472, 0.0025], ["Ga", 0.2738, 0.9727, 0.9977], ["Ga", 0.968, 0.7735, 0.0014], ["Ga", 0.2454, 0.4654, 0.9941], ["Ga", 0.4813, 0.2787, 0.9977], ["Ga", 0.7591, 0.9767, 0.0072], ["Ga", 0.5001, 0.7512, 0.0069], ["Ga", 0.7226, 0.5408, 0.998], ["O", 0.062, 0.0421, 0.7669], ["O", 0.1961, 0.1264, 0.6482], ["O", 0.787, 0.559, 0.9432], ["O", 0.5263, 0.2402, 0.9407], ["Ti", 0.2686, 0.8358, 0.5346], ["Ti", 0.1261, 0.5591, 0.8216], ["Ti", 0.7917, 0.9257, 0.8672], ["Ti", 0.5113, 0.7841, 0.4972], ["O", 0.4044, 0.7242, 0.7358], ["O", 0.1413, 0.1702, 0.4813], ["O", 0.9158, 0.6296, 0.5007], ["Ti", 0.3712, 0.8512, 0.9177], ["O", 0.1491, 0.7572, 0.4944], ["O", 0.7975, 0.4502, 0.6614], ["O", 0.9804, 0.495, 0.7936], ["O", 0.0309, 0.0303, 0.5856], ["Ti", 0.5273, 0.9213, 0.8375], ["Ti", 0.0758, 0.7562, 0.9053], ["O", 0.6398, 0.7995, 0.7426], ["O", 0.4032, 0.4962, 0.8866], ["O", 0.605, 0.6558, 0.9747], ["O", 0.0238, 0.91, 0.9067], ["O", 0.0111, 0.2523, 0.8234], ["O", 0.899, 0.7983, 0.5533], ["O", 0.8548, 0.1426, 0.7816], ["Ti", 0.9016, 0.321, 0.6783], ["O", 0.0052, 0.6829, 0.9518], ["O", 0.493, 0.7411, 0.8998], ["O", 0.8428, 0.6607, 0.6161], ["O", 0.0506, 0.6596, 0.8594], ["Dy", 0.6542, 0.4365, 0.815], ["O", 0.7824, 0.9283, 0.6571], ["O", 0.1304, 0.0711, 0.8453], ["O", 0.0445, 0.9605, 0.676], ["O", 0.7355, 0.633, 0.7833], ["O", 0.671, 0.0557, 0.9665], ["O", 0.8732, 0.8426, 0.4584], ["O", 0.363, 0.8304, 0.4748], ["O", 0.0454, 0.1141, 0.9707], ["O", 0.3292, 0.3428, 0.4813], ["O", 0.2923, 0.1968, 0.8069], ["O", 0.7995, 0.3211, 0.8352], ["Ti", 0.6757, 0.6626, 0.9157], ["O", 0.2438, 0.995, 0.5353], ["O", 0.2996, 0.8779, 0.6587], ["O", 0.4992, 0.5527, 0.8001], ["O", 0.5829, 0.5656, 0.712], ["Ti", 0.947, 0.5552, 0.6433], ["O", 0.4149, 0.9609, 0.8786], ["O", 0.8945, 0.4754, 0.5662], ["O", 0.9801, 0.2849, 0.728], ["O", 0.0969, 0.5531, 0.6023], ["O", 0.5798, 0.9229, 0.4944], ["Ti", 0.2058, 0.9918, 0.6847], ["O", 0.7912, 0.94, 0.7394], ["O", 0.7686, 0.7906, 0.9003], ["O", 0.2795, 0.0582, 0.7319], ["Ti", 0.9741, 0.787, 0.5026], ["O", 0.0994, 0.4645, 0.5113], ["O", 0.0655, 0.2251, 0.9001], ["O", 0.9286, 0.1717, 0.6516], ["O", 0.9241, 0.3835, 0.9803], ["O", 0.5183, 0.2903, 0.8555], ["Ti", 0.4494, 0.6233, 0.8533], ["O", 0.2887, 0.6467, 0.8312], ["O", 0.8592, 0.8758, 0.9814], ["O", 0.6576, 0.1577, 0.4705], ["Ti", 0.0639, 0.1615, 0.6177], ["Ti", 0.0979, 0.7079, 0.7171], ["Dy", 0.9164, 0.0699, 0.7152], ["O", 0.5425, 0.8129, 0.6666], ["Dy", 0.4759, 0.5882, 0.5718], ["O", 0.2955, 0.2535, 0.8927], ["O", 0.8573, 0.3643, 0.4777], ["O", 0.9275, 0.7312, 0.7512], ["Ti", 0.3946, 0.7534, 0.674], ["O", 0.6654, 0.6516, 0.5459], ["O", 0.5822, 0.5089, 0.6195], ["Ti", 0.108, 0.0864, 0.5272], ["Ti", 0.6094, 0.2092, 0.7145], ["O", 0.1797, 0.4146, 0.8387], ["O", 0.163, 0.6359, 0.7683], ["O", 0.4676, 0.7779, 0.8128], ["O", 0.6872, 0.8625, 0.8247], ["O", 0.4275, 0.5695, 0.4974], ["O", 0.0053, 0.3806, 0.6354], ["O", 0.8996, 0.9055, 0.8191], ["Ti", 0.4608, 0.2049, 0.8099], ["Ti", 0.0938, 0.0603, 0.9202], ["O", 0.2624, 0.8972, 0.8057], ["O", 0.2373, 0.7628, 0.9119], ["Ti", 0.1915, 0.672, 0.625], ["Ti", 0.4162, 0.3436, 0.9069], ["Ti", 0.1691, 0.2538, 0.8526], ["O", 0.1794, 0.8354, 0.732], ["O", 0.1811, 0.7859, 0.5811], ["Ti", 0.9742, 0.4972, 0.9436], ["O", 0.9467, 0.4294, 0.8924], ["Ti", 0.6589, 0.9102, 0.6938], ["Ti", 0.6296, 0.4615, 0.6683], ["O", 0.2408, 0.0007, 0.9402], ["O", 0.5024, 0.0487, 0.8031], ["Ti", 0.8186, 0.6355, 0.5564], ["O", 0.037, 0.7184, 0.6546], ["O", 0.5517, 0.3178, 0.6779], ["O", 0.226, 0.6469, 0.684], ["O", 0.0148, 0.9726, 0.4985], ["Ti", 0.8984, 0.2764, 0.8803], ["O", 0.1358, 0.4879, 0.9522], ["O", 0.5548, 0.2749, 0.7691], ["O", 0.8849, 0.0801, 0.8714], ["Ti", 0.2828, 0.472, 0.5086], ["Ti", 0.8781, 0.5633, 0.7564], ["Ti", 0.6532, 0.1418, 0.9209], ["O", 0.3729, 0.3815, 0.969], ["Ti", 0.2947, 0.7541, 0.7824], ["Ti", 0.2183, 0.0447, 0.7856], ["O", 0.0817, 0.2496, 0.5655], ["Ti", 0.8973, 0.3019, 0.782], ["O", 0.4237, 0.7777, 0.5496], ["O", 0.4037, 0.8649, 0.9771], ["O", 0.3638, 0.6605, 0.6246], ["Ti", 0.043, 0.4199, 0.5677], ["Ti", 0.5573, 0.6616, 0.757], ["O", 0.5798, 0.0523, 0.7022], ["O", 0.6297, 0.572, 0.8704], ["Dy", 0.9384, 0.8696, 0.6217], ["O", 0.3143, 0.4663, 0.5624], ["O", 0.7655, 0.2225, 0.7031], ["O", 0.9652, 0.5469, 0.703], ["O", 0.7771, 0.2455, 0.9185], ["O", 0.6496, 0.0191, 0.8784], ["O", 0.6099, 0.6839, 0.4595], ["Ti", 0.793, 0.8152, 0.7759], ["O", 0.7855, 0.4167, 0.7582], ["Ti", 0.9706, 0.0651, 0.8194]]}, "structure_after_r2scan": {"lattice_angstrom": [[11.115, 0.0, 0.0], [0.0, 11.115, 0.0], [0.0, 0.0, 31.288]], "sites_fractional": [["Ga", 0.9681, 0.9783, 0.4429], ["Ga", 0.2403, 0.2461, 0.4458], ["Ga", 0.9466, 0.484, 0.4546], ["Ga", 0.2362, 0.7654, 0.4403], ["Ga", 0.5621, 0.0374, 0.4486], ["Ga", 0.7475, 0.2692, 0.4459], ["Ga", 0.5161, 0.5443, 0.4446], ["Ga", 0.7422, 0.7573, 0.431], ["P", 0.1144, 0.3812, 0.4065], ["As", 0.3809, 0.1187, 0.4066], ["P", 0.115, 0.8838, 0.3979], ["As", 0.3619, 0.6286, 0.3985], ["P", 0.6172, 0.3902, 0.4031], ["As", 0.8722, 0.1329, 0.4014], ["P", 0.6251, 0.8929, 0.3944], ["As", 0.8723, 0.6157, 0.3973], ["Ga", 0.0087, 0.2522, 0.3574], ["Ga", 0.2517, 0.0055, 0.3564], ["Ga", 0.0034, 0.7469, 0.3546], ["Ga", 0.2367, 0.4934, 0.3566], ["Ga", 0.4996, 0.251, 0.3589], ["Ga", 0.7526, 0.0086, 0.353], ["Ga", 0.5024, 0.7539, 0.355], ["Ga", 0.7399, 0.4962, 0.3542], ["P", 0.125, 0.125, 0.3109], ["As", 0.375, 0.375, 0.3109], ["P", 0.125, 0.625, 0.3109], ["As", 0.375, 0.875, 0.3109], ["P", 0.625, 0.125, 0.3109], ["As", 0.875, 0.375, 0.3109], ["P", 0.625, 0.625, 0.3109], ["As", 0.875, 0.875, 0.3109], ["Ga", 0.0044, 0.0, 0.2664], ["Ga", 0.2456, 0.25, 0.2664], ["Ga", 0.0044, 0.5, 0.2664], ["Ga", 0.2456, 0.75, 0.2664], ["Ga", 0.5044, 0.0, 0.2664], ["Ga", 0.7456, 0.25, 0.2664], ["Ga", 0.5044, 0.5, 0.2664], ["Ga", 0.7456, 0.75, 0.2664], ["P", 0.125, 0.375, 0.222], ["As", 0.375, 0.125, 0.222], ["P", 0.125, 0.875, 0.222], ["As", 0.375, 0.625, 0.222], ["P", 0.625, 0.375, 0.222], ["As", 0.875, 0.125, 0.222], ["P", 0.625, 0.875, 0.222], ["As", 0.875, 0.625, 0.222], ["Ga", 0.0044, 0.25, 0.1776], ["Ga", 0.2456, 0.0, 0.1776], ["Ga", 0.0044, 0.75, 0.1776], ["Ga", 0.2456, 0.5, 0.1776], ["Ga", 0.5044, 0.25, 0.1776], ["Ga", 0.7456, 0.0, 0.1776], ["Ga", 0.5044, 0.75, 0.1776], ["Ga", 0.7456, 0.5, 0.1776], ["P", 0.125, 0.125, 0.1332], ["As", 0.375, 0.375, 0.1332], ["P", 0.125, 0.625, 0.1332], ["As", 0.375, 0.875, 0.1332], ["P", 0.625, 0.125, 0.1332], ["As", 0.875, 0.375, 0.1332], ["P", 0.625, 0.625, 0.1332], ["As", 0.875, 0.875, 0.1332], ["Ga", 0.0094, 0.9998, 0.0877], ["Ga", 0.254, 0.2396, 0.0886], ["Ga", 0.0125, 0.4912, 0.0876], ["Ga", 0.2453, 0.7459, 0.0867], ["Ga", 0.5062, 0.0007, 0.0888], ["Ga", 0.7438, 0.2528, 0.0885], ["Ga", 0.5018, 0.5015, 0.087], ["Ga", 0.7501, 0.7444, 0.0913], ["P", 0.1345, 0.3569, 0.0447], ["As", 0.3841, 0.1215, 0.0386], ["P", 0.1307, 0.8734, 0.0402], ["As", 0.3638, 0.613, 0.0398], ["P", 0.6302, 0.3844, 0.0407], ["As", 0.8712, 0.1238, 0.0472], ["P", 0.6278, 0.8684, 0.0498], ["As", 0.881, 0.6247, 0.0462], ["Ga", 0.9986, 0.2409, 0.0016], ["Ga", 0.2784, 0.9694, 0.9951], ["Ga", 0.9763, 0.7715, 0.9997], ["Ga", 0.256, 0.4587, 0.9935], ["Ga", 0.4952, 0.2749, 0.9977], ["Ga", 0.767, 0.9715, 0.0073], ["Ga", 0.5084, 0.746, 0.0069], ["Ga", 0.7326, 0.5376, 0.9991], ["O", 0.1021, 0.0374, 0.7658], ["O", 0.1802, 0.1127, 0.6591], ["O", 0.8004, 0.5534, 0.9442], ["O", 0.5534, 0.2464, 0.9415], ["Ti", 0.2672, 0.8243, 0.5361], ["Ti", 0.1558, 0.5601, 0.8189], ["Ti", 0.8363, 0.9136, 0.8699], ["Ti", 0.5023, 0.7863, 0.4946], ["O", 0.4347, 0.7124, 0.7364], ["O", 0.1454, 0.1556, 0.4822], ["O", 0.9283, 0.6151, 0.4981], ["Ti", 0.3952, 0.8465, 0.9169], ["O", 0.1495, 0.7513, 0.4952], ["O", 0.8073, 0.4171, 0.6535], ["O", 0.016, 0.4921, 0.7896], ["O", 0.0402, 0.021, 0.589], ["Ti", 0.5671, 0.9158, 0.8406], ["Ti", 0.0969, 0.7471, 0.9043], ["O", 0.6688, 0.7882, 0.7441], ["O", 0.4271, 0.4954, 0.8866], ["O", 0.6177, 0.6527, 0.9753], ["O", 0.0256, 0.893, 0.9016], ["O", 0.041, 0.2464, 0.8219], ["O", 0.9114, 0.7786, 0.5542], ["O", 0.8875, 0.1244, 0.7822], ["Ti", 0.914, 0.3042, 0.6794], ["O", 0.0237, 0.6788, 0.9516], ["O", 0.5158, 0.7345, 0.9011], ["O", 0.8602, 0.6428, 0.6165], ["O", 0.0752, 0.6481, 0.8589], ["Dy", 0.6848, 0.429, 0.8168], ["O", 0.8075, 0.9055, 0.6567], ["O", 0.1643, 0.0685, 0.8445], ["O", 0.0728, 0.9042, 0.686], ["O", 0.7696, 0.6249, 0.7836], ["O", 0.6771, 0.0534, 0.9675], ["O", 0.8711, 0.8369, 0.4598], ["O", 0.3554, 0.8316, 0.4745], ["O", 0.0384, 0.1103, 0.966], ["O", 0.3454, 0.3265, 0.4814], ["O", 0.3273, 0.1929, 0.8081], ["O", 0.8244, 0.3016, 0.8349], ["Ti", 0.6934, 0.658, 0.9168], ["O", 0.2464, 0.9822, 0.5381], ["O", 0.3456, 0.8992, 0.6616], ["O", 0.53, 0.5453, 0.7998], ["O", 0.6211, 0.5445, 0.7141], ["Ti", 0.9609, 0.5316, 0.6401], ["O", 0.4594, 0.9619, 0.8834], ["O", 0.9246, 0.4637, 0.5706], ["O", 0.0006, 0.2652, 0.7278], ["O", 0.1264, 0.5225, 0.609], ["O", 0.5711, 0.9251, 0.4935], ["Ti", 0.2419, 0.9859, 0.6932], ["O", 0.8182, 0.9294, 0.7393], ["O", 0.7924, 0.7784, 0.9005], ["O", 0.3256, 0.0649, 0.7342], ["Ti", 0.977, 0.7767, 0.5022], ["O", 0.1363, 0.4558, 0.5186], ["O", 0.0958, 0.2252, 0.8991], ["O", 0.9318, 0.1467, 0.6539], ["O", 0.9351, 0.3815, 0.9801], ["O", 0.5534, 0.2902, 0.8575], ["Ti", 0.4797, 0.6199, 0.8528], ["O", 0.3183, 0.6388, 0.828], ["O", 0.8674, 0.8742, 0.9795], ["O", 0.6517, 0.1565, 0.4695], ["Ti", 0.0678, 0.1586, 0.6211], ["Ti", 0.1162, 0.7477, 0.7166], ["Dy", 0.951, 0.0541, 0.7168], ["O", 0.5705, 0.7922, 0.6681], ["Dy", 0.4943, 0.5816, 0.5733], ["O", 0.3265, 0.2512, 0.8914], ["O", 0.8518, 0.367, 0.4746], ["O", 0.9543, 0.7205, 0.7456], ["Ti", 0.4156, 0.7554, 0.6748], ["O", 0.6871, 0.6144, 0.5485], ["O", 0.5806, 0.4944, 0.6244], ["Ti", 0.1113, 0.0757, 0.5296], ["Ti", 0.6274, 0.1905, 0.7175], ["O", 0.2063, 0.4127, 0.8362], ["O", 0.1808, 0.6629, 0.7686], ["O", 0.5019, 0.7737, 0.8155], ["O", 0.7255, 0.8538, 0.826], ["O", 0.4363, 0.5638, 0.4979], ["O", 0.0256, 0.3405, 0.6352], ["O", 0.9357, 0.8982, 0.818], ["Ti", 0.4948, 0.2, 0.8136], ["Ti", 0.0939, 0.0558, 0.9169], ["O", 0.3075, 0.899, 0.8102], ["O", 0.2589, 0.7627, 0.907], ["Ti", 0.2065, 0.6572, 0.6275], ["Ti", 0.4414, 0.3454, 0.9083], ["Ti", 0.1999, 0.2528, 0.8521], ["O", 0.2335, 0.8521, 0.7364], ["O", 0.1835, 0.7712, 0.5844], ["Ti", 0.9874, 0.4935, 0.9436], ["O", 0.9603, 0.4236, 0.8923], ["Ti", 0.6866, 0.8947, 0.6944], ["Ti", 0.6457, 0.4371, 0.6687], ["O", 0.2393, 0.9944, 0.9382], ["O", 0.541, 0.0438, 0.8068], ["Ti", 0.84, 0.6122, 0.5567], ["O", 0.0491, 0.6903, 0.6555], ["O", 0.5672, 0.2949, 0.68], ["O", 0.2454, 0.675, 0.6858], ["O", 0.0132, 0.9641, 0.5008], ["Ti", 0.9256, 0.2678, 0.8803], ["O", 0.1489, 0.4814, 0.9507], ["O", 0.5834, 0.2677, 0.7715], ["O", 0.9329, 0.0746, 0.8728], ["Ti", 0.3085, 0.4533, 0.5122], ["Ti", 0.9056, 0.5512, 0.7539], ["Ti", 0.6749, 0.1374, 0.9212], ["O", 0.3873, 0.3786, 0.9687], ["Ti", 0.3269, 0.7562, 0.7829], ["Ti", 0.258, 0.0406, 0.7877], ["O", 0.1014, 0.2323, 0.565], ["Ti", 0.9233, 0.2866, 0.7821], ["O", 0.425, 0.7693, 0.5483], ["O", 0.4113, 0.8603, 0.9761], ["O", 0.379, 0.6607, 0.6258], ["Ti", 0.0751, 0.4021, 0.5684], ["Ti", 0.5868, 0.647, 0.7559], ["O", 0.6038, 0.0336, 0.7028], ["O", 0.6525, 0.5686, 0.8699], ["Dy", 0.9628, 0.8487, 0.6223], ["O", 0.35, 0.447, 0.5656], ["O", 0.7829, 0.2106, 0.7083], ["O", 0.9636, 0.5052, 0.6985], ["O", 0.8077, 0.2276, 0.9196], ["O", 0.6972, 0.0111, 0.8796], ["O", 0.6095, 0.6846, 0.4607], ["Ti", 0.8194, 0.8048, 0.7765], ["O", 0.814, 0.4061, 0.7605], ["Ti", 0.0069, 0.0555, 0.818]]}, "definitions": "The barrier for holes is the channel's valence edge less the insulator's, and that for electrons is the insulator's conduction edge less the channel's. By our own rule, the glass's valence edge passes over one filled level for every 20 anions, which in oxides usually puts it 0.2 to 0.7 eV under the highest, and with nitrogen can put it further. Its conduction edge passes over up to as many empty levels that are spread over fewer than ten atoms.", "run_times": ["r²SCAN and HSE06 on the channel's crystal in our DFT code (8 atoms): 49 s on 16 vCPUs (AMD EPYC).", "melt, quench and vibrations of the glass with PET-MAD, 6 runs (106 atoms): 1,213 to 2,264 s each on 4 vCPUs (AMD EPYC, Intel Xeon).", "r²SCAN relaxation of the glass in our DFT code, 6 runs (106 atoms): 212 to 437 s each on 16 vCPUs (AMD EPYC, Intel Xeon).", "levels of the glass in our DFT code, once with HSE06 and twice with dielectric-dependent PBE0, 6 runs (106 atoms): 451 to 888 s each on 16 vCPUs (AMD EPYC, Intel Xeon).", "melt and quench of the insulator on the channel with PET-MAD, 10 runs (224 atoms): 510 to 1,160 s each on 16 vCPUs (AMD EPYC, Intel Xeon).", "r²SCAN relaxation of the stack in our DFT code, 10 runs (224 atoms): 182 to 476 s each on 16 vCPUs (AMD EPYC, Intel Xeon)."]}